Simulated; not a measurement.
{"step": "CH3OH* → CH2OH* + H*", "covered_by": "(Cp)*, 4 in the cell, or 2.4 a nm²", "abbreviations": {"Cp": "cyclopentadienyl, C5H5"}, "face": "Mo(321)", "about": "Part of a network of reactions for the thermal atomic layer deposition of Mo on itself. The slab was cut from the crystal at rev-vdW-DF2's lattice (a = 3.149 Å), and is 8.2 Å thick, with its lowest 45% of atoms held. It has narrow (110) terraces, between close-packed steps. In rev-vdW-DF2's tests of this slab with Cl, CO and an adatom, a finer k-mesh than the energies' moved an energy of adsorption by up to 0.02 eV (0.9%), a wider cell (where the site was the same) by 0.010 eV (0.5%), and more held layers by 0.007 eV (0.4%), where the percentages are of those energies' mean size.", "method": "Plane-wave PAW DFT in our DFT code. rev-vdW-DF2 made the structures and vibrations, from starts that learned potentials proposed, and r²SCAN+rVV10, optB88-vdW and RPBE are single points on those structures. optB88-vdW is close kin to rev-vdW-DF2, so their agreement shows little. RPBE has no dispersion, so it binds large fragments too weakly, to the slab and to each other. A star marks what is adsorbed. Energies are electronic, with no zero-point energy unless they say so. PET-MAD ran with D3 dispersion. The slab is Mo99, with its lowest 45 atoms held, in a cell of 1.67 nm² by 25 Å, with a dipole correction. Its k-mesh is 2×2 shifted for structures and 2×2 shifted for energies, which are extrapolated from a Gaussian smearing of 0.2 eV. Each energy had a search for lower electronic states. rev-vdW-DF2's also tested for a magnet, and the other methods have spin only where it found one. In a bond or a structure the slab's atoms are marked (s) and the layer's (l), and z is from the slab's highest atom under the layer alone. Atoms count as bonded within 1.22 times the sum of their covalent radii plus 0.1 Å, and hollows of different stacking aren't told apart. Wavenumbers are with the slab held still, so by the reduced mass the stretch of a bond to one of its atoms is too low, by up to about half where that atom is much the lighter. The layer is held still too, so the stretch of a heavy atom's bond to one of its light atoms can be several times too low. The layer's copies are spectators, and whatever the equation names is added to them. Every structure has that same count, which stay whole on the slab but are arranged anew, and its energy is taken against the layer alone, as its own search arranged it, which needn't be the lowest way. What is added can squeeze the spectators into the rest of a small cell, which can cost more than on a wide face at this coverage. Only a metal atom that is added, bare or in a complex, may bond to spectators, and not if one of its ligands is their like. Any other bond to one counts as another species, and so as another step. Whether such a layer would form, or last at a process's temperature, isn't tested here. Each reactant and product is at its lowest found, in a cell of its own with the whole layer.", "the_layer_alone_in_rev-vdW-DF2": {"copies_by_their_bonds": {"C to 1 Mo; C to 2 Mo (×4)": 2, "C to 1 Mo (×4); C to 2 Mo": 2}}, "search": "The learned potential PET-MAD began 18 scans and 40 guesses with the bonds half made, tried tops in 64 further arrangements of the spectators, and refined the lowest. DFT tried 3 of its lowest paths, and a lower one may exist. Moves between sites, of the spectators too, are taken to be faster than the step.", "known_errors": ["Against 15 barriers of small molecules on Ru, Rh, Ir and NiAl, derived from measurements (three are those of functionals that match molecular beams, one of them RPBE), the mean absolute error was 0.41 eV (46% of the mean size) in rev-vdW-DF2, 0.50 (55%) in r²SCAN+rVV10, 0.35 (39%) in optB88-vdW and 0.16 (18%) in RPBE. On average rev-vdW-DF2 put the 7 from the gas 0.56 eV (77%) too low, the 5 splittings on the surface 0.29 eV (31%) too low and the 3 recombinations 0.28 eV (22%) too high. In rev-vdW-DF2, 29 differences between them of over 0.2 eV (0.87 on average) were 58% off, and 86% had the right sign. So rev-vdW-DF2 missed our pass mark (0.2 eV and 25%, with differences under 50% off and 85% right in sign). RPBE met it. Trends between faces are barely tested. No measured case had a halogen, a precursor or a large ligand, or was on Mo or a silicide.", "That check is of clean faces. Among spectators only two values were checked, water's binding among O on Ru and CO's barrier to burning among O on Rh (with 0.44 of a layer, against the measured 0.5), and the mean absolute error was 0.18 eV (20% of the mean size) in rev-vdW-DF2, 0.33 (37%) in r²SCAN+rVV10, 0.18 (21%) in optB88-vdW and 0.27 (30%) in RPBE. These are too few for a pass.", "A lower arrangement may exist. A fragment that is no step's reactant has seldom had such a start.", "Of 161 random states and tops on covered faces, a search twice as long from another seed found one lower by over 0.1 eV for 29 (18%), by 1.12 eV at most, and only a higher one for 25. It found one for 1 of the 2 that had none.", "In 14 random cases with no spin in the narrower cells, VASP's r²SCAN+rVV10 gave the saddles' heights over their two ends within 0.008 eV of this program's on average (1.0% of their mean size), and 0.04 eV at worst."], "outcome": "The top is a saddle that was converged on DFT's forces, with a negative curvature along its mode. DFT relaxations from its two sides gave the structures before and after it. Those could stop at 0.05 eV/Å, so either may be a shelf and no true minimum.", "top_above_the_reactants_eV": {"covered": {"rev-vdW-DF2": 0.76, "r²SCAN+rVV10": 0.77, "optB88-vdW": 0.89, "RPBE": 1.15, "range": "0.39 eV, 44% of their mean size (0.13 eV without RPBE)"}, "clean": {"rev-vdW-DF2": 0.67, "r²SCAN+rVV10": 0.69, "optB88-vdW": 0.75, "RPBE": 0.83}}, "top_above_the_free_molecule_eV": {"covered": {"rev-vdW-DF2": 0.13, "r²SCAN+rVV10": 0.02, "optB88-vdW": 0.21, "RPBE": 1.31, "range": "1.29 eV, 309% of their mean size (0.19 eV without RPBE)", "signs": "too near zero to tell"}, "clean": {"rev-vdW-DF2": -0.37, "r²SCAN+rVV10": -0.5, "optB88-vdW": -0.3, "RPBE": 0.38}}, "top_above_the_products_eV": {"covered": {"rev-vdW-DF2": 1.1, "r²SCAN+rVV10": 1.22, "optB88-vdW": 1.14, "RPBE": 1.2, "range": "0.12 eV, 10% of their mean size (0.12 eV without RPBE)"}, "clean": {"rev-vdW-DF2": 1.27, "r²SCAN+rVV10": 1.43, "optB88-vdW": 1.32, "RPBE": 1.37}}, "reaction_energy_eV": {"covered": {"rev-vdW-DF2": -0.34, "r²SCAN+rVV10": -0.44, "optB88-vdW": -0.25, "RPBE": -0.05, "range": "0.39 eV, 144% of their mean size (0.19 eV without RPBE)", "signs": "agree"}, "clean": {"rev-vdW-DF2": -0.6, "r²SCAN+rVV10": -0.74, "optB88-vdW": -0.57, "RPBE": -0.54}}, "rise_of_the_top_from_the_clean_face_eV": {"rev-vdW-DF2": 0.5, "r²SCAN+rVV10": 0.53, "optB88-vdW": 0.51, "RPBE": 0.93, "range": "0.43 eV, 70% of their mean size (0.03 eV without RPBE)", "signs": "agree"}, "rates": {"about": "By transition-state theory, at kT/h over the highest in free energy of the top and the two sides, with no tunnelling, diffusion or count of equivalent paths. Where two fragments meet, a constant is per site, and is to be multiplied by both coverages. The adsorbate's atoms vibrate harmonically on a rigid slab, with imaginary modes and those under 50 cm⁻¹ raised to that, which understates the entropy of what is loosely bound. They leave out the layer's own vibrations and the entropy of its arrangements.", "°C": [200, 300, 400], "forward": {"rev-vdW-DF2_zero_point_change_to_the_top_eV": -0.18, "rev-vdW-DF2_prefactor_over_the_top_at_300_°C_per_s": "9.4e+11", "log10_rate_constant_per_s": {"rev-vdW-DF2": [5.7, 6.8, 7.6], "r²SCAN+rVV10": [5.6, 6.7, 7.5], "optB88-vdW": [4.3, 5.7, 6.6], "RPBE": [1.6, 3.4, 4.7], "range": [4.1, 3.4, 2.9], "range_without_RPBE": [1.4, 1.1, 1.0]}}, "backward": {"rev-vdW-DF2_zero_point_change_to_the_top_eV": -0.03, "rev-vdW-DF2_prefactor_over_the_top_at_300_°C_per_s": "9.5e+12", "log10_rate_constant_per_s": {"rev-vdW-DF2": [1.5, 3.6, 5.0], "r²SCAN+rVV10": [0.3, 2.5, 4.1], "optB88-vdW": [1.1, 3.2, 4.7], "RPBE": [0.5, 2.7, 4.3], "range": [1.2, 1.1, 0.9], "range_without_RPBE": [1.2, 1.1, 0.9]}}, "from_the_gas": {"about": "Of an ideal gas that is trapped at every collision, and then either leaves or takes this step, on 15 sites a nm². It assumes a free way to where the path begins, which may be a ready hole in the layer, so the real chance may be orders of magnitude lower.", "collisions_per_site_and_s_at_10_Pa": [14000.0, 13000.0, 12000.0], "log10_chance_per_collision_if_the_way_in_is_free": {"rev-vdW-DF2": [-4.5, -4.5, -4.4], "r²SCAN+rVV10": [-3.4, -3.6, -3.6], "optB88-vdW": [-5.4, -5.2, -5.0], "RPBE": [-17.1, -14.9, -13.2], "range": [13.7, 11.3, 9.6], "range_without_RPBE": [2.0, 1.6, 1.4]}}}, "in_rev-vdW-DF2": {"apart": {"CH3OH*": "O to 1 Mo", "CH2OH*": "C to 2 Mo; O to 1 Mo", "H*": "H to 3 Mo"}, "along_the_path": {"before": {"eV_against_the_top_on_the_structures_mesh": -0.56, "parting_C1–H2_Å": 1.11, "bonded": "O to 1 Mo"}, "top": {"eV_against_the_top_on_the_structures_mesh": 0.0, "parting_C1–H2_Å": 1.46, "bonded": "C to 1 Mo; H to 1 Mo; O to 1 Mo"}, "after": {"eV_against_the_top_on_the_structures_mesh": -0.86, "parting_C1–H2_Å": 2.5, "bonded": "C to 1 Mo; H to 3 Mo; O to 1 Mo"}}, "at_the_top": {"bonds_to_the_slab_Å": {"C1–Mo(s)": [2.41], "H2–Mo(s)": [1.86], "O5–Mo(s)": [2.31]}, "own_bonds_Å": {"C1–H3": 1.11, "C1–H4": 1.1, "C1–O5": 1.44, "O5–H6": 1.02}, "bader_charge_e": -0.46, "bader_charges_e": {"C1": 0.22, "H2": -0.11, "H3": 0.01, "H4": 0.02, "O5": -1.1, "H6": 0.5}, "work_function_eV": {"the_layer_alone": 3.46, "with_it": 3.41}, "wavenumbers_cm-1": "1047i 149 181 236 288 351 625 706 731 926 1050 1127 1284 1371 1563 2756 2885 2939", "to_the_nearest_spectators_Å": ["O5–H(l) 2.23", "H4–H(l) 2.37", "H6–C(l) 2.45"], "structure_Å": "C1 0.00 0.00 1.16; H2 0.87 -0.36 0.05; H3 0.74 -0.46 1.85; H4 -0.34 0.95 1.61; O5 -1.15 -0.85 1.03; H6 -0.84 -1.77 0.71; Mo(s) 0.21 1.03 -1.01; Mo(s) -2.20 -0.31 -0.96; H(l) -2.69 0.12 2.33; H(l) 1.73 2.07 1.83; C(l) -0.50 -3.65 2.24"}}, "notes": ["Some of the clean face's values are from a cell of another width.", "In RPBE the reactant lies above the free molecule at this structure, so barriers and rates from that state mean little there."], "doubts": ["The barrier to getting through the layer from the gas has no estimate here, and may be what limits this step."], "run_times": ["a search for a fragment's layers with the learned potential PET-MAD (189 atoms): 6,942 s on 16 vCPUs (AMD EPYC).", "anneals by molecular dynamics, and relaxations with a learned potential, and not DFT (139 atoms): 116 s on one shared H100.", "relaxations with a learned potential, and not DFT (139 atoms): 2 s on one shared H100.", "rev-vdW-DF2 relaxation of a slab in our DFT code, 4 runs (139 atoms): 289 to 945 s each on 16 vCPUs (AMD EPYC).", "rev-vdW-DF2 single point on a slab in our DFT code, with a search for lower electronic states, 4 runs (139 to 145 atoms): 64 to 801 s each on 16 vCPUs (AMD EPYC).", "a search for a fragment's poses with the learned potential PET-MAD (105 atoms): 168 s on 16 vCPUs (Intel Xeon).", "a search for a step's saddles with the learned potential PET-MAD, 2 runs (105 to 145 atoms): 635 to 1,405 s each on 16 vCPUs (AMD EPYC).", "a search for a fragment's poses among spectators with the learned potential PET-MAD (145 atoms): 667 s on 16 vCPUs (Intel Xeon).", "rev-vdW-DF2 search for a saddle and its ends in our DFT code, with the learned potential PET-MAD choosing the steps (145 atoms): 4,859 s on 16 vCPUs (AMD EPYC).", "r²SCAN+rVV10 single point on a slab in our DFT code, with a search for lower electronic states, 2 runs (139 to 145 atoms): 346 to 392 s each on 16 vCPUs (AMD EPYC, Intel Xeon).", "optB88-vdW single point on a slab in our DFT code, with a search for lower electronic states, 2 runs (139 to 145 atoms): 95 to 208 s each on 16 vCPUs (Intel Xeon).", "RPBE single point on a slab in our DFT code, with a search for lower electronic states, 2 runs (139 to 145 atoms): 49 to 71 s each on 16 vCPUs (AMD EPYC).", "rev-vdW-DF2 force constants of an adsorbate by finite differences in our DFT code (145 atoms): 3,161 s on 16 vCPUs (Intel Xeon)."]}